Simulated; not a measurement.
{"formula": "Sr2YIrO6", "space_group": "P2_1/c", "property": "surface energy and work function", "of": {"face": "(1 0 -1)", "termination": "O, with O at 0.19 Å and O at 0.93 Å beneath it as cut"}, "method": {"name": "r²SCAN on a slab", "program": "dft", "known_error": "In our r²SCAN tests on four faces of Fe and Ni, work functions were 0.25 to 1.0 eV too low, and Fe's mean surface energy matched measurement; other magnets' are untested."}, "notes": ["The slab was started in the crystal's magnetic order, and no other was tried at the face.", "The surface stress is rough: in our test on one face of a metal, it went from 0.8 to 1.9 N/m with the mesh and the thickness.", "The moments are sizes, for each element's outermost atoms, however deep those lie. Each is within a sphere whose radius is about 0.4 of its atom's shortest bond, so a change in that bond at the face changes the value by that alone.", "The cut breaks 12.6 Sr–O (2.55 to 2.79 Å), 4.2 Ir–O (1.96 Å) and 4.2 Y–O (2.22 Å) bonds per nm², besides 4.2 Sr–O (3.27 Å) contacts, for the two new faces together.", "The slab is bare and stoichiometric. A learned potential (PET-OMat) chose its cut and starting positions, from which r²SCAN relaxed it. A reconstruction may have been missed, and no other thickness was tried.", "The values leave out spin–orbit coupling.", "The remaining notes are on the crystal's structure and ground state.", "Without a U, r²SCAN can turn an insulating oxide or halide with moments into a metal.", "The magnetic orders were compared without spin–orbit coupling, which is strong on Ir, and can change which is lowest.", "r²SCAN can give a metal moments that are too large, or that the real one lacks, and can choose the wrong order."], "caution": "The crystal's structure or ground state is in some doubt; see the notes after the results.", "values": {"surface_energy_J_per_m2": 1.39, "work_function_eV": 4.54, "tensile_surface_stress_averaged_over_directions_N_per_m": 1.2, "outer_atoms_move_out_from_slab_middle_A": {"O": -0.37}, "moment_within_spheres_of_topmost_atoms_μB": {"Ir": 0.74}, "their_moment_within_spheres_in_the_crystal_μB": {"Ir": 0.86}}, "structure": {"cell": {"a": 5.783, "b": 5.803, "c": 9.982, "beta": 124.95}, "sites": [["Sr", "4e", 0.2588, 0.0331, 0.7515], ["Y", "2a", 0, 0, 0], ["Ir", "2d", 0.5, 0, 0.5], ["O", "4e", 0.1959, 0.0145, 0.2657], ["O", "4e", 0.2674, 0.701, 0.0359], ["O", "4e", 0.3391, 0.2294, 0.0379]], "relaxed_in": "r²SCAN", "starting_structure": "a calculated one from the Materials Project", "slab": {"atoms": 40, "thickness_A": 11.6, "surface_cell": {"a": 5.8, "b": 8.18, "gamma": 90.0}}}, "ground_state": {"method": "r²SCAN", "program": "dft", "energy_above_hull_meV_per_atom": 0, "magnetic_order": "ferromagnetic"}, "notes_on_the_results": {"notes": ["The remaining notes are on the crystal's structure and ground state.", "The gap depends on the magnetic order: on the k-points of the final runs in r²SCAN, an order with opposed spins at +11.5 meV per Ir has a gap of about 0.3 eV, where the given order has none.", "Spin–orbit coupling takes the ground state's density of states at the Fermi level from 0.32 to 0.23 per eV per atom.", "By the formula's charges, its Ir has four 5d electrons, and in an octahedron spin–orbit coupling usually leaves such an ion with no moment (J = 0). So the real crystal may well have no moments on Ir, and no order of them. In our tests K₂OsBr₆ and Ba₂YIrO₆ kept their moments even with the coupling, though both are really non-magnetic (Warzanowski et al., doi:10.1103/PhysRevB.108.125120, 2023; and Hammerath et al., arXiv:1707.06027, 2017)."]}, "run_times": {"this_property": ["The learned potential PET-OMat, first guess at the structure, which DFT may not use (20 atoms): 11 s on 4 vCPUs (AMD EPYC).", "The learned potential PET-OMat, screening and relaxations of candidate slabs, 3 runs (at most 96 atoms): from 95 s (1 face) to 5.9 min (14 faces) on 16 vCPUs, summing to 9.1 min.", "r²SCAN relaxation in a fixed cell, 3 runs (40 atoms, spin-polarised, cell with vacuum): from 3.5 min (35 k-points, 7 steps) to 5.8 min (35 k-points, 8 steps) on 16 vCPUs (AMD EPYC), summing to 14 min.", "r²SCAN single point, 5 runs (spin-polarised): from 65 s (20 atoms, 840 k-points) to 6.1 min (40 atoms, 70 k-points, cell with vacuum) on 16 vCPUs (AMD EPYC), summing to 17 min.", "r²SCAN single point (20 atoms, 840 k-points, spin-polarised): 5 s on one H100 GPU.", "r²SCAN single point with band energies (40 atoms, 70 k-points, bands at 29 k-points, spin-polarised, cell with vacuum): 6.9 min on 16 vCPUs (AMD EPYC).", "Together these used 13 vCPU-hours and 5 s of an H100.", "These runs were for 3 cuts of its faces together."]}}